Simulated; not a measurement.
{"formula": "VRhAs", "space_group": "Pnma", "property": "magnetic ordering temperature, exchange couplings and magnons", "method": {"name": "r²SCAN linear response, with a classical Monte Carlo", "program": "The DFT code and UppASD 6.0.2"}, "notes": ["The spins are turned slightly, with all the electrons free to relax, and the energy is mapped on E = −Σ J e·e over pairs of unit vectors, so a positive J favours parallel spins.", "The Curie–Weiss temperature is much rougher than an ordering temperature, and can have the wrong sign where couplings compete.", "A coupling's neighbours are the number of such pairs that an atom of its first site has, on average.", "With the same couplings, quantum spins S would have mean-field and Curie–Weiss temperatures (S + 1)/S times as large as these classical ones.", "The remaining notes are on the crystal's structure and ground state.", "r²SCAN can choose the wrong magnetic order, or give one to a crystal that really has none."], "caution": "Some of these results are doubtful; see the notes after them.", "values": {"neel_temperature_K": 556, "mean_field_temperature_K": 823, "curie_weiss_temperature_K": -848, "model_keeps_the_order": true, "magnon_bandwidth_meV": 215, "fastest_magnon_speed_km_per_s": 71, "slowest_magnon_speed_km_per_s": 39, "mean_spins_with_what_they_induce_μB": {"V": 2.11}, "chief_couplings": [{"pair": "V–V", "distance_Å": 3.26, "neighbours": 2, "spins": "opposed", "J_meV": -58.5}, {"pair": "V–V", "distance_Å": 3.29, "neighbours": 2, "spins": "opposed", "J_meV": -34.3}, {"pair": "V–V", "distance_Å": 3.88, "neighbours": 2, "spins": "parallel", "J_meV": 0.0}, {"pair": "V–V", "distance_Å": 5.07, "neighbours": 2, "spins": "opposed", "J_meV": -8.7}, {"pair": "V–V", "distance_Å": 5.09, "neighbours": 4, "spins": "opposed", "J_meV": -1.2}, {"pair": "V–V", "distance_Å": 6.97, "neighbours": 2, "spins": "opposed", "J_meV": 3.9}, {"pair": "V–V", "distance_Å": 7.36, "neighbours": 4, "spins": "parallel", "J_meV": 2.7}, {"pair": "V–V", "distance_Å": 7.39, "neighbours": 2, "spins": "opposed", "J_meV": -4.6}, {"pair": "V–V", "distance_Å": 7.39, "neighbours": 4, "spins": "parallel", "J_meV": -1.3}]}, "structure": {"cell": {"a": 6.254, "b": 3.879, "c": 7.267}, "sites": [["V", "4c", 0.0299, 0.25, 0.1787], ["Rh", "4c", 0.1461, 0.25, 0.5633], ["As", "4c", 0.2538, 0.25, 0.8781]], "relaxed_in": "r²SCAN", "starting_structure": "a calculated one from the Materials Project"}, "ground_state": {"method": "r²SCAN", "program": "dft", "energy_above_hull_meV_per_atom": 0, "magnetic_order": "antiferromagnetic"}, "notes_on_the_results": {"notes": ["In this calculation it is an insulator, with a gap of 0.18 eV. That is judged on a k-mesh, between whose points so narrow a gap may close.", "All of one atom's couplings add up to: V +213 meV. In such a sum each counts as positive where it favours this order. The model fades them out between 7 and 14 Å, and each sum is of the faded ones, though the chief couplings are given whole. In the model, parallel spins lie 216 meV per spin above this order, with the structure held.", "In the model this order is stable against every small turn, so no spiral, canting or other order lies lower.", "The magnons are from linear spin-wave theory without anisotropy. The highest magnons lie above this calculation's gap of about 0.18 eV, though the theory assumes that they lie far below the electrons' own excitations. So their bandwidth may be far too high.", "The response is on a k-mesh of 250 points, with a smearing of 0.05 eV. The DFT code warned that this smearing is too wide for a gap on that mesh, so the couplings may be far from those at 0 K.", "The remaining notes are on the crystal's structure and ground state.", "Calculated moments can open a gap as narrow as this crystal's in one that is really a metal, as r²SCAN's do in TaSe₂, though a real gap may also be wider."]}, "run_times": {"this_property": ["r²SCAN single point (12 atoms, 90 k-points, spin-polarised, light settings): 53 s on 4 vCPUs (AMD EPYC).", "r²SCAN single point with exchange couplings (12 atoms, 250 k-points, spin-polarised): 3.4 min on 16 vCPUs (Intel Xeon).", "UppASD, classical Heisenberg Monte Carlo temperature scan with the model's ground state and spin waves (4 spins and 512 couplings per cell, supercells of some thousands of spins): 2.8 min on 2 vCPUs (AMD EPYC).", "Together these used 64 vCPU-minutes."]}}